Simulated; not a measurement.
{"formula": "MgCd4Te5", "space_group": "R3m", "property": "point defect", "of": {"defect": "Mg on Cd's site", "site": ["Cd", "3a", 0, 0, 0.6001]}, "method": {"name": "HSE06 supercell at one k-point, with the atoms held where r²SCAN+rVV10 left them after a search in PBEsol, and corrected for its size", "program": "VASP 6.6.1, with our DFT code for the band gap and the permittivities, and pydefect 0.10.1 for the correction", "known_error": "This sort of defect wasn't checked systematically, but donors' levels deeper than 0.1 eV were 0.3 eV from measured ones on average, and anion vacancies' 0.5 eV."}, "notes": ["Charges from +2 to −2 were calculated, in a supercell of 70 atoms whose images lie 12.2 Å apart. There, at one mean-value k-point, away from Γ, VASP relaxed 19 defect structures with PBEsol, and then, with r²SCAN+rVV10, the best at each charge that the defect held. A relaxation stops, often at its first step in the second functional, once it is predicted to gain under 4 meV more in the first or 8 meV in the second, and that gain is counted. One that runs out of steps may have up to 50 meV left. The size correction (after Kumagai and Oba) uses a static permittivity of 9.6 to 9.8 by axis. Of three sites it is on the one that is lowest at a charge of 0, by 0.00 and 0.01 eV in PBEsol. Its other charges were started only there, and on another site its levels may differ. Of the four sites that Cd has, only three were calculated.", "An electron that might trap itself beside it wasn't sought. Only the nearest neighbours are listed, so longer bonds may be left out.", "The remaining notes are on the crystal's structure and ground state.", "The gap in r²SCAN+rVV10 is typically 20 to 30% too narrow, by our tests.", "With spin–orbit coupling a gap in r²SCAN+rVV10 is usually too narrow, so it needn't be nearer the real one than the gap without."], "values": {"host_band_gap_eV": 1.78, "stable_charges": [0], "transition_levels": []}, "structure": {"cell": {"a": 4.601, "c": 56.287}, "sites": [["Mg", "3a", 0, 0, 0], ["Cd", "3a", 0, 0, 0.1998], ["Cd", "3a", 0, 0, 0.3991], ["Cd", "3a", 0, 0, 0.6001], ["Cd", "3a", 0, 0, 0.7995], ["Te", "3a", 0, 0, 0.1496], ["Te", "3a", 0, 0, 0.3488], ["Te", "3a", 0, 0, 0.5499], ["Te", "3a", 0, 0, 0.7493], ["Te", "3a", 0, 0, 0.9504]], "relaxed_in": "r²SCAN+rVV10", "starting_structure": "a calculated one from the Alexandria database"}, "ground_state": {"method": "r²SCAN+rVV10", "program": "our DFT code", "energy_above_hull_meV_per_atom": 1, "magnetic_order": "none"}, "notes_on_the_results": {"notes": ["VASP then ran HSE06 on one of the defect's structures and on the perfect cell, with the atoms held. Those are the states that were stable in r²SCAN or might become so, and the hybrid hasn't tested any other charge. The valence-band top is the perfect cell's highest level, moved by r²SCAN's step from its k-point to the true top, and the gap of 1.8 eV is HSE06's by our DFT code. These values leave out spin–orbit coupling, which narrows the ground state's gap by 0.26 eV.", "The defect is neutral at every Fermi level, with no level found in the gap. No positive state was found to be stable in the gap. No negative state was found to be stable in the gap.", "Counting from the valence-band top, the study from r²SCAN+rVV10's energies, in the same gap, has no level in the gap.", "At a charge of 0, it has 4 Te at 2.80 Å, where Cd had 4 Te at 2.82 Å."]}, "run_times": {"this_property": ["Our DFT code, r²SCAN single point, 2 runs (10 atoms): 10 s (25 k-points) and 19 s (128 k-points) on 4 vCPUs (AMD EPYC).", "Our DFT code, r²SCAN single point with band energies, 3 runs (10 atoms): from 15 s (25 k-points, bands at 7 k-points) to 30 s (64 k-points, bands at 4 k-points) on 4 vCPUs, summing to 71 s.", "Our DFT code, HSE06 single point (10 atoms, 49 k-points): 62 s on 16 vCPUs (AMD EPYC).", "Our DFT code, r²SCAN DFPT Γ-point phonons, permittivity and Born charges with their ground state (10 atoms, 100 k-points, further k-points of its own for the field's response): 2.1 min on 16 vCPUs (AMD EPYC).", "pydefect, finite-size charge corrections, 15 runs: 2 to 3 s each on 4 vCPUs (AMD EPYC), summing to 37 s.", "Its runs, timed or not, include those on the perfect crystal, and the semilocal search for the defect's structures."]}}